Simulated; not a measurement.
{"formula": "ZnBe2Se3", "space_group": "Cc", "property": "point defect", "of": {"defect": "Al on Be's site", "site": ["Be", "4a", 0.002, 0.2543, 0.502]}, "method": {"name": "DD-RSH-CAM supercell at one k-point, with the atoms held where r²SCAN left them after a search in PBEsol, and corrected for its size", "program": "VASP 6.6.1, with our DFT code for the band gap and the permittivities, and pydefect 0.10.1 for the correction", "known_error": "Seventeen donors' levels were 0.19 eV from measured ones on average, but the six deeper than 0.1 eV were 0.4 off and the worst 1.7."}, "notes": ["Only the nearest neighbours are listed, so longer bonds may be left out.", "The remaining notes are on the crystal's structure and ground state.", "The gap in r²SCAN is typically 20 to 30% too narrow, by our tests."], "values": {"host_band_gap_eV": 3.98, "stable_charges": [1, -1], "transition_levels": [{"charges": "+1/-1", "above_valence_band_eV": 3.52, "below_conduction_band_eV": 0.46}]}, "structure": {"cell": {"a": 6.517, "b": 11.322, "c": 6.505, "beta": 109.1}, "sites": [["Zn", "4a", 0, 0.0863, 0], ["Be", "4a", -0.0002, 0.4167, 0.0014], ["Be", "4a", 0.002, 0.2543, 0.502], ["Se", "4a", 0.1047, 0.4183, 0.3682], ["Se", "4a", 0.1349, 0.2621, 0.8701], ["Se", "4a", 0.1394, 0.0951, 0.3934]], "relaxed_in": "r²SCAN", "starting_structure": "a calculated one from the Alexandria database"}, "ground_state": {"method": "r²SCAN", "program": "our DFT code", "energy_above_hull_meV_per_atom": 14, "magnetic_order": "none"}, "notes_on_the_results": {"notes": ["Charges from +1 to −3 were calculated, in a supercell of 48 atoms whose images lie 9.9 Å apart. There, at one mean-value k-point, away from Γ, VASP relaxed 21 defect structures with PBEsol, and then, with r²SCAN, the best at each charge that the defect held. A relaxation stops, often at its first step in the second functional, once it is predicted to gain under 4 meV more in the first or 8 meV in the second, and that gain is counted. One that runs out of steps may have up to 50 meV left. The size correction (after Kumagai and Oba) uses a static permittivity of 8.2 to 8.3 by axis. Of two sites it is on the one that is lowest at a charge of +1, by 0.02 eV in PBEsol. Its other charges were started only there, and on another site its levels may differ.", "VASP then ran DD-RSH-CAM on six of the defect's structures and on the perfect cell, with the atoms held. Those are the states that were stable in r²SCAN or might become so, and the hybrid hasn't tested any other charge. The valence-band top is the perfect cell's highest level, moved by r²SCAN's step from its k-point to the true top, and the gap of 4.0 eV is DD-RSH-CAM's by our DFT code. DD-RSH-CAM's share of exact exchange falls from 100% at short range to 17% at long range, which is the inverse of the crystal's electronic permittivity, and is half way between at 0.4 Å.", "As the Fermi level rises through the gap, the defect's charge goes from +1 to −1. (+1/−1) lies 3.52 eV above the valence-band top and 0.46 eV below the conduction-band bottom. It takes more than one electron at once (negative U), and there the charge 0 lies 0.12 eV higher.", "Counting from the valence-band top, the study from r²SCAN's energies, in HSE06's gap of 3.5 eV, has (+1/−1) at 3.09 eV. That puts (+1/−1) 0.44 eV below HSE06's conduction-band bottom.", "At a charge of +1, it has 4 Se at 2.35 to 2.37 Å, where Be had 4 Se at 2.23 to 2.27 Å. At a charge of −1, it has 1 Zn at 2.41 Å and 4 Se at 2.41 to 2.63 Å, where Be had 4 Se at 2.23 to 2.27 Å, and lies 0.5 Å off the site, and one Zn atom has moved 1.1 Å towards the defect's site."]}, "run_times": {"this_property": ["Our DFT code, r²SCAN DFPT permittivity and Born charges with their ground state (12 atoms, 36 k-points, further k-points of its own for the field's response): 7.1 min on 4 vCPUs (AMD EPYC 7R43).", "Our DFT code, RPA@r²SCAN dielectric matrix at one q-point with its ground state (12 atoms, 3 k-points, 946 empty bands, 150 eV screening cutoff): 17 s on 16 vCPUs (AMD EPYC).", "Our DFT code, DD-RSH-CAM single point (12 atoms, 3×3×3 k-mesh): 67 s on 16 vCPUs (Intel Xeon).", "Our DFT code, DD-RSH-CAM's screened stand-in single point with band energies (12 atoms, 3×3×3 k-mesh, bands at 3 k-points): 43 s on 16 vCPUs (AMD EPYC).", "Our DFT code, r²SCAN single point (12 atoms, 36 k-points): 9 s on 4 vCPUs (Intel Xeon 6975P-C).", "Our DFT code, HSE06 single point with band energies (12 atoms, 3×3×3 k-mesh, bands at 3 k-points): 64 s on 16 vCPUs (Intel Xeon Platinum 8488C).", "Our DFT code, r²SCAN single point with band energies (12 atoms, 100 k-points, bands at 4 k-points): 15 s on 4 vCPUs (AMD EPYC 9R14).", "Our DFT code, r²SCAN DFPT Γ-point phonons, permittivity and Born charges with their ground state (12 atoms, 36 k-points, further k-points of its own for the field's response): 31 s on 16 vCPUs (AMD EPYC).", "pydefect, finite-size charge corrections, 30 runs: 1 to 3 s each on 4 vCPUs, summing to 61 s.", "Its runs, timed or not, include those on the perfect crystal, and the semilocal search for the defect's structures."]}}